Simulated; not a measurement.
{"formula": "YOF", "space_group": "Pnma", "property": "refractive index and optical absorption", "method": {"name": "r²SCAN by independent particles, moved to HSE06's gap, without excitons, local fields, phonons or spin–orbit coupling", "program": "dft", "known_error": "In our tests on 54 crystals with direct gaps over 1.2 eV, it missed the refractive index measured below the gap by 3% on average, while Abbe numbers were about a quarter too high, and absorption near the edge was often only half the measured."}, "notes": ["The onsets share the error of HSE06's gap. In our tests on 19 crystals other than halides to which it gave over 6 eV, HSE06 missed the measured gap, mostly an edge of absorption, by 0.65 eV on average, and was usually too narrow.", "The remaining notes are on the crystal's structure and ground state.", "The gap in r²SCAN is typically 20 to 30% too narrow, by our tests."], "values": {"refractive_index_at_long_wavelengths": 1.75, "electronic_permittivity": 3.06, "refractive_index_at_589_nm": 1.77, "refractive_index_at_589_nm_by_polarisation": {"along a": 1.72, "along b": 1.78, "along c": 1.8}, "birefringence_at_long_wavelengths": 0.073, "birefringence_at_589_nm": 0.078, "abbe_number": 58, "onset_of_direct_absorption_at_1_per_μm_eV": 6.97, "onset_above_band_gap_eV": 0.32, "onset_of_direct_absorption_at_10_per_μm_eV": 7.3, "direct_absorption_at_589_nm_per_μm": 0, "efficiency_of_an_ideal_solar_cell_0.5_μm_thick_by_direct_absorption_percent": 0.0}, "measured": ["Measured on YOF (orthorhombic): refractive index 1.76 (at 589 nm)."], "structure": {"cell": {"a": 10.961, "b": 3.697, "c": 4.064}, "sites": [["Y", "4c", 0.1014, 0.25, 0.2467], ["O", "4c", 0.0165, 0.25, 0.7449], ["F", "4c", 0.2736, 0.25, 0.5884]], "relaxed_in": "r²SCAN", "starting_structure": "a calculated one from the Alexandria database"}, "ground_state": {"method": "r²SCAN", "program": "dft", "energy_above_hull_meV_per_atom": 19, "magnetic_order": "none"}, "notes_on_the_results": {"notes": ["Every transition is moved up by 1.03 eV, which makes the least direct gap 6.66 eV, as in HSE06. That is also its band gap.", "The transition across r²SCAN's least direct gap, at Γ, is weak: its Kane energy 2|p|²/m is 1.00 eV, as a mean over polarisations (0.00 along a, 0.00 along b and 3.0 along c). The first transition at that point whose mean Kane energy is 1 eV or more lies 0.42 eV higher.", "Direct absorption that is under 1 per μm, but can still matter in a thick piece, begins at the least direct gap of 6.66 eV.", "Some polarisation reaches 1 per μm at 6.69 eV, and at 7.45 eV all of them do, a spread of 0.76 eV. By axis, it is first reached at 7.45 eV along a, 7.06 eV along b and 6.69 eV along c.", "Up to 14 eV, the mean ε₂, smoothed, has a peak of 6.5 at 11.6 eV.", "The remaining notes are on the crystal's structure and ground state.", "The crystal lies 19 meV per atom above another structure of this formula, a measured one (COD 2106385) in space group R-3m."]}, "run_times": {"this_property": ["HSE06 single point with band energies (12 atoms, 36 k-points, bands at 2 k-points): 12 s on 16 vCPUs (AMD EPYC).", "r²SCAN single point with independent-particle optics, 2 runs (12 atoms, 100 k-points): 10 s (1 k-point for the optics, 45 empty bands) and 3.0 min (59 empty bands) on 4 vCPUs (AMD EPYC).", "Together these used 16 vCPU-minutes."]}}